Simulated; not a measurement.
{"formula": "GdYCu2O4", "space_group": "P-3m1", "property": "effective masses", "method": {"name": "r²SCAN without spin–orbit coupling or phonons, as the bare bands' conductivity masses, averaged over each edge's carriers at 300 K", "program": "The DFT code and BoltzTraP2 26.3.1", "known_error": "We have no test on magnets or on bands as narrow as its holes', whose masses depend strongly on the functional, and whose real carriers often hop as small polarons."}, "notes": ["A carrier's mass is the harmonic mean over directions.", "The distance to the next band is the least at one k-point, among the states within 0.1 eV of the edge.", "The masses are averaged over magnetic domains.", "Spin–orbit coupling on its heavy atoms can change the masses markedly.", "The moments are held in their order, which a real crystal may have lost at 300 K. Another order, even of nearly the same energy, can halve or double a heavy mass.", "The magnetic cell is 4 times as large as the crystal's primitive cell. That folds the bands, so the next band can be the same one, brought from another wavevector.", "The remaining notes are on the crystal's structure and ground state.", "r²SCAN binds monovalent Cu in oxides too weakly against divalent Cu and the metal, by about 0.1 eV for each Cu atom in our test against measurement. So it makes Cu₂O unstable against CuO and Cu, though the real one is stable.", "The gap in r²SCAN is typically 20 to 30% too narrow, by our tests.", "r²SCAN can choose the wrong magnetic order, or give one to a crystal that really has none."], "structure": {"cell": {"a": 3.572, "c": 11.332}, "sites": [["Gd", "1a", 0, 0, 0], ["Y", "1b", 0, 0, 0.5], ["Cu", "2d", "1/3", "2/3", 0.2519], ["O", "2d", "1/3", "2/3", 0.0926], ["O", "2d", "1/3", "2/3", 0.4113]], "relaxed_in": "r²SCAN", "starting_structure": "a calculated one from the Open Quantum Materials Database"}, "values": {"electron_mass_mₑ": 0.96, "electron_masses_by_direction_mₑ": {"in the ab plane": 0.88, "along c": 1.1}, "electron_density_of_states_mass_mₑ": 2.0, "effective_density_of_conduction_states_at_300_K_per_cm3": 6.9e+19, "distance_to_the_next_conduction_band_of_its_spin_eV": 0.0, "hole_mass_mₑ": 4.3, "hole_masses_by_direction_mₑ": {"in the ab plane": 3.2, "along c": 12}, "hole_density_of_states_mass_mₑ": 13, "effective_density_of_valence_states_at_300_K_per_cm3": 1.2e+21, "distance_to_the_next_valence_band_of_its_spin_eV": 0.0}, "ground_state": {"method": "r²SCAN", "program": "dft", "energy_above_hull_meV_per_atom": 23, "magnetic_order": "antiferromagnetic"}, "run_times": {"this_property": ["r²SCAN single point with band energies, 11 runs (32 atoms, 144 k-points, spin-polarised): from 1.9 min (bands at 38 k-points) to 6.9 min (bands at 160 k-points) on 16 vCPUs (Intel Xeon), summing to 43 min.", "BoltzTraP2, band interpolation and Boltzmann transport (32 atoms, 54 bands, 632 irreducible k-points): 45 s on 4 vCPUs (AMD EPYC).", "Together these used 11 vCPU-hours."]}}